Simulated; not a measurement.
{"formula": "Rb2MnSiTe4", "space_group": "I-42m", "property": "electric field gradients and quadrupole couplings", "method": {"name": "r²SCAN+rVV10", "program": "dft", "known_error": "In our tests on 74 crystals, none a known magnet or with a U, 83 quadrupole couplings lay typically 10% from the measured ones, but small ones can be far off, and in four salts with nearly degenerate d orbitals Fe's Mössbauer splittings were mostly 1.6 to 3 times too large."}, "notes": ["The gradients are for atoms at rest. Vzz is the tensor's principal value of largest size. A coupling is the size of eQVzz/h, for the isotope's tabulated quadrupole moment Q (Stone, IAEA, INDC(NDS)-0833, 2021).", "Spin–orbit coupling is left out, which can move the gradients at and beside Te. In our tests it moved some heavy elements' by next to nothing, and Bi's in Bi₂Se₃ by over half.", "The gradients are those of the magnetic state, whose order, uneven filling of the orbitals or slight distortion can give a site a gradient or an asymmetry that the structure's symmetry forbids. Where it makes a site's atoms differ, the largest is given. An NQR line leaves out the hyperfine field of that order, which would split it.", "The remaining notes are on the crystal's structure and ground state.", "Without a U, the gap in r²SCAN+rVV10 of a compound with moments on an open d shell can be several times too narrow.", "With spin–orbit coupling a gap in r²SCAN+rVV10 is usually too narrow, so it needn't be nearer the real one than the gap without.", "r²SCAN+rVV10 can choose the wrong magnetic order, or give one to a crystal that really has none."], "structure": {"cell": {"a": 8.75, "c": 7.066}, "sites": [["Rb", "4c", 0, 0.5, 0], ["Mn", "2a", 0, 0, 0], ["Si", "2b", 0, 0, 0.5], ["Te", "8i", 0.1599, 0.1599, 0.2741]], "relaxed_in": "r²SCAN+rVV10", "starting_structure": "a calculated one from the Alexandria database"}, "values": {"sites": {"Rb": {"Vzz_1e21_V_per_m2": 5.7, "asymmetry": 0.32, "isotope": "87Rb", "quadrupole_coupling_size_MHz": 18.4, "highest_NQR_line_MHz": 9.36}, "Mn": {"Vzz_1e21_V_per_m2": -2.29, "asymmetry": 0.0, "Vzz_axis": "along c", "isotope": "55Mn", "quadrupole_coupling_size_MHz": 18.3, "highest_NQR_line_MHz": 5.48}, "Si": {"Vzz_1e21_V_per_m2": -0.145, "asymmetry": 0.0}, "Te": {"Vzz_1e21_V_per_m2": 46.8, "asymmetry": 0.34}}}, "ground_state": {"method": "r²SCAN+rVV10", "program": "dft", "energy_above_hull_meV_per_atom": 2, "magnetic_order": "antiferromagnetic"}, "notes_on_the_results": {"notes": ["By Löwdin's projections, Mn's d orbitals hold 5.36 electrons, and dxy + dx²−y² − (dxz + dyz)/2 − dz² is −0.05, with z along the axis of Vzz. These counts move charge from anions to cations, so they compare only between sites with like neighbours, and to about 0.03 electron. A positive imbalance makes Vzz more positive, but uneven p orbitals, which aren't counted, often outweigh it."]}, "run_times": {"this_property": ["r²SCAN+rVV10 single point with electric field gradients (16 atoms, 108 k-points, spin-polarised): 60 s on 16 vCPUs (Intel Xeon).", "r²SCAN+rVV10 single point (16 atoms, 108 k-points, spin-polarised): 94 s on 16 vCPUs (Intel Xeon).", "Together these used 41 vCPU-minutes."]}}